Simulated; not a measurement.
{"material": "amorphous SiO₂/largely crystalline HfO₂ with an oxide layer of 50% Ce and 50% Cs, at 3.6×10¹⁴ cations/cm²", "family": "thinner and thicker dipole layers between amorphous silica and largely crystalline hafnia", "design": {"dopant": "Ce", "codopant": "Cs", "share": 50, "cations": 4}, "added_cations_1e14_per_cm2": {"Ce": 1.81, "Cs": 1.81}, "method": "Learned potentials made this structure. NEP89 quenched the two films, and PET-MAD relaxed them, and then, with every mass set to 25 u, melted the middle of the stack at 5000 K, held it at 3200 K for 4.5 ps, cooled it to 1400 K in 9 ps and then to 100 K, and relaxed it. r²SCAN at 500 eV (PAW, Γ point, dipole correction) then relaxed it for up to 12 steps, towards 0.12 eV/Å. Atoms tagged 0 stayed where the potentials put them, and those tagged 2 moved as one body. The undoped stacks' and crystalline oxides' values were calculated beforehand in the DFT code, with the same PAW files. A threshold shift is the vacuum step of a blank, which is the same stack with a layer of HfO₂, less this stack's. The blank's layer has as many cations as this one. What HSE06 adds to the blank is taken from a blank with eight. No cell was tested for whether bonds still join the silica to the hafnia.", "check_against_measurements": "At this dose the method failed its check. With La, Al and Y, mean shifts from the blank were 0.165 V off, where predicting no shift gives 0.166, though the three came out in the measured order. From the stack with no layer, which wasn't the check's zero, they were 0.05 V off. The measured values were interpolated or scaled from other doses, and the other elements and quantities are unchecked at this one. No measured shift was compared for Ce. No measured shift was compared for Cs.", "limits": "There is no silicon channel, gate metal or fixed charge, and the layer was put at the interface by hand. The potentials have no explicit long-range electrostatics. PET-MAD's energies favour large dipoles more than r²SCAN's do, so it probably exaggerates differences between layers. The slab's free faces can set its gap. The melt's height is fixed by an assumed volume for each oxide, which the added thickness mostly repeats.", "note": "This is one small glass. Its step scatters from glass to glass by 0.6 to 1.2 V, depending on the layer, so only the mean of many is a prediction. A state's shares are as the DFT code divides it among the atoms, and another division would give other shares.", "zero_of_the_shifts": "The blank only adds HfO₂ to HfO₂, which should shift nothing, yet its vacuum step lies 0.21 ± 0.05 V from that of the stack with no layer, for an unknown cause. So the zero of these shifts is unsure by about that much, and those from the blank were mostly more negative than the measured ones.", "threshold_shift_of_all_cells_V": {"mean": -0.886, "standard_error": 0.075, "cells": 119, "mean_from_the_stack_with_no_layer": -0.658}, "r2SCAN": {"vacuum_step_hafnia_less_silica_eV": 0.083, "slab_gap_eV": 1.216, "highest_filled_state_shares": {"O": 0.92, "Si": 0.0, "Hf": 0.06, "Ce": 0.02, "Cs": 0.0}, "lowest_empty_state_shares": {"O": 0.04, "Si": 0.0, "Hf": 0.0, "Ce": 0.96, "Cs": 0.0}, "threshold_shift_V": -1.425, "largest_force_left_eV_per_angstrom": 0.112, "dopants": {"Ce": {"effective_coordination_number": 4.14, "oxygen_bond_angstrom": 2.153, "share_of_its_oxygens_on_Si": 0.33, "share_of_its_oxygens_on_Hf": 0.67}, "Cs": {"effective_coordination_number": 6.0, "oxygen_bond_angstrom": 3.123, "share_of_its_oxygens_on_Si": 0.57, "share_of_its_oxygens_on_Hf": 0.57}}, "Si_O_Si_bridges": 45, "oxygens_on_one_Si": 6, "O_O_bonds": 0}, "structure_from_the_learned_potentials": {"cell_angstrom": [10.5, 10.5, 28.0], "elements": "O O O O O Si Si O Si Si Si O Si Si O O O Si O Si Si O O Si Si Si O O O O O Si O O O O O O O O Si O O O Si O O O O O O O O Si O O O Si Si O Si Si Si O Si O Si O O O O O Hf O O O Hf O Hf O O O O O O O Hf O O O Hf Hf O O O O Hf O O O O O O Hf Hf O Hf O Hf O O Hf O O Hf Hf O O Hf O Hf O Hf O Hf O Hf O O Hf O Hf O O Hf O O O O O O O Hf Hf O Ce O O O Ce Cs O Cs", "tags": "101011000000111100101101001100010011001110100001010111001011010010110110211222221212112212212221212111111112222111222112211211122212121221211211111111111", "positions_angstrom": [[10.041, 7.44, 10.684], [6.463, 9.793, 5.155], [8.4, 5.983, 12.123], [7.145, 3.904, 5.536], [3.195, 4.574, 12.37], [9.366, 0.78, 8.923], [5.062, 9.721, 5.993], [4.737, 3.018, 6.079], [2.286, 0.317, 6.073], [1.471, 7.931, 7.342], [6.609, 5.971, 8.428], [3.157, 4.156, 7.809], [2.16, 5.59, 11.657], [9.749, 5.919, 11.198], [1.284, 8.173, 8.932], [1.754, 7.05, 17.447], [5.326, 6.929, 8.054], [5.747, 4.28, 6.271], [2.55, 7.048, 12.127], [3.699, 2.698, 7.269], [0.427, 8.729, 10.168], [4.866, 3.672, 10.542], [3.79, 0.089, 5.437], [4.775, 4.16, 12.096], [8.681, 3.822, 6.104], [6.807, 9.943, 8.422], [9.99, 10.016, 9.767], [4.139, 8.98, 11.489], [4.597, 8.189, 5.883], [6.177, 4.528, 7.822], [0.676, 4.201, 8.448], [4.03, 2.349, 10.022], [8.748, 3.639, 7.724], [8.982, 10.395, 5.216], [0.563, 5.333, 11.986], [6.831, 5.985, 10.0], [1.889, 9.407, 6.784], [8.011, 6.479, 7.707], [9.759, 2.2, 9.657], [7.742, 0.706, 8.898], [2.153, 4.21, 9.066], [4.516, 2.015, 8.488], [5.776, 5.417, 12.336], [9.978, 0.842, 7.432], [9.97, 1.032, 5.816], [5.452, 10.163, 7.532], [8.366, 7.775, 5.393], [2.445, 2.855, 9.919], [2.732, 6.909, 7.089], [1.438, 9.25, 11.338], [0.962, 0.732, 5.208], [2.642, 9.112, 13.742], [4.063, 1.214, 11.136], [2.705, 8.637, 12.2], [9.45, 2.54, 5.457], [2.49, 1.681, 6.946], [6.542, 7.806, 11.902], [7.912, 9.303, 5.734], [5.756, 9.125, 11.397], [6.292, 9.362, 9.873], [9.066, 6.73, 6.448], [6.886, 6.285, 11.567], [4.341, 6.862, 6.744], [4.889, 5.607, 5.839], [6.682, 10.204, 14.2], [9.337, 5.275, 5.766], [9.742, 3.698, 8.981], [6.143, 10.176, 12.602], [0.046, 7.358, 6.778], [2.322, 5.49, 10.038], [9.343, 4.799, 10.095], [7.828, 9.237, 7.368], [9.662, 9.392, 21.305], [8.591, 8.134, 17.118], [3.709, 8.427, 16.525], [0.275, 0.643, 21.026], [6.994, 7.642, 22.396], [5.842, 2.392, 22.835], [4.403, 2.391, 21.316], [3.034, 9.384, 22.778], [6.494, 3.934, 16.979], [0.59, 5.893, 22.841], [9.671, 0.779, 17.062], [5.843, 5.896, 22.835], [9.599, 6.545, 19.028], [6.871, 9.483, 18.91], [6.995, 4.143, 22.401], [3.033, 5.887, 22.789], [6.436, 8.941, 15.197], [0.276, 4.141, 21.029], [9.66, 2.393, 21.308], [0.077, 8.04, 18.127], [2.997, 0.641, 20.83], [5.523, 4.141, 21.02], [3.034, 2.383, 22.794], [9.54, 9.45, 19.219], [9.661, 5.893, 21.304], [1.646, 2.053, 18.461], [0.591, 2.39, 22.845], [9.089, 4.14, 17.288], [4.141, 2.368, 19.148], [2.105, 5.985, 14.897], [7.231, 0.259, 16.847], [2.139, 4.071, 15.519], [7.76, 3.949, 18.687], [5.21, 3.027, 13.11], [7.552, 7.505, 18.855], [5.524, 7.639, 21.01], [4.406, 5.889, 21.315], [3.0, 7.629, 20.83], [8.282, 2.396, 22.773], [3.437, 7.642, 18.496], [5.63, 7.529, 17.86], [4.202, 0.476, 17.175], [1.743, 7.638, 22.415], [1.741, 4.138, 22.421], [8.25, 4.142, 20.816], [0.306, 8.77, 15.974], [2.109, 7.862, 15.519], [8.25, 0.647, 20.816], [6.991, 0.643, 22.399], [6.839, 2.111, 18.755], [2.85, 0.469, 18.748], [8.282, 9.393, 22.766], [10.485, 2.76, 17.374], [9.377, 2.368, 19.198], [5.616, 9.381, 17.175], [2.998, 4.13, 20.837], [0.592, 9.39, 22.842], [4.407, 9.389, 21.307], [6.949, 5.681, 19.105], [1.743, 0.639, 22.417], [2.817, 2.446, 14.339], [0.278, 7.643, 21.021], [2.926, 3.933, 18.653], [5.843, 9.392, 22.829], [8.282, 5.896, 22.768], [3.72, 3.711, 16.767], [8.253, 7.64, 20.814], [4.263, 9.4, 19.191], [3.8, 5.751, 19.116], [5.521, 0.643, 21.014], [8.202, 0.577, 18.716], [8.941, 9.791, 15.982], [0.485, 2.984, 15.436], [5.492, 2.26, 16.944], [8.305, 10.414, 14.171], [5.733, 0.921, 14.744], [1.37, 4.351, 17.436], [4.042, 1.212, 13.357], [10.368, 1.778, 12.82], [1.748, 9.28, 18.641], [7.343, 5.952, 15.249]]}, "structure_after_r2SCAN": {"cell_angstrom": [10.5, 10.5, 28.0], "elements": "O O O O O Si Si O Si Si Si O Si Si O O O Si O Si Si O O Si Si Si O O O O O Si O O O O O O O O Si O O O Si O O O O O O O O Si O O O Si Si O Si Si Si O Si O Si O O O O O Hf O O O Hf O Hf O O O O O O O Hf O O O Hf Hf O O O O Hf O O O O O O Hf Hf O Hf O Hf O O Hf O O Hf Hf O O Hf O Hf O Hf O Hf O Hf O O Hf O Hf O O Hf O O O O O O O Hf Hf O Ce O O O Ce Cs O Cs", "tags": "101011000000111100101101001100010011001110100001010111001011010010110110211222221212112212212221212111111112222111222112211211122212121221211211111111111", "positions_angstrom": [[10.051, 7.464, 10.698], [6.463, 9.793, 5.155], [8.418, 5.971, 12.109], [7.145, 3.904, 5.536], [3.199, 4.579, 12.367], [9.352, 0.791, 8.922], [5.062, 9.721, 5.993], [4.737, 3.018, 6.079], [2.286, 0.317, 6.073], [1.471, 7.931, 7.342], [6.609, 5.971, 8.428], [3.157, 4.156, 7.809], [2.176, 5.6, 11.646], [9.766, 5.934, 11.192], [1.275, 8.17, 8.921], [2.008, 7.006, 17.232], [5.326, 6.929, 8.054], [5.747, 4.28, 6.271], [2.55, 7.086, 12.026], [3.699, 2.698, 7.269], [0.423, 8.746, 10.153], [4.853, 3.629, 10.552], [3.79, 0.089, 5.437], [4.772, 4.121, 12.105], [8.681, 3.822, 6.104], [6.807, 9.943, 8.422], [9.97, 10.015, 9.742], [4.183, 8.929, 11.298], [4.597, 8.189, 5.883], [6.177, 4.528, 7.822], [0.676, 4.201, 8.448], [4.02, 2.31, 10.033], [8.748, 3.639, 7.724], [8.982, 10.395, 5.216], [0.58, 5.346, 11.972], [6.841, 5.954, 9.99], [1.889, 9.407, 6.784], [8.011, 6.479, 7.707], [9.748, 2.21, 9.652], [7.726, 0.723, 8.883], [2.154, 4.19, 9.068], [4.516, 2.015, 8.488], [5.796, 5.363, 12.321], [9.978, 0.842, 7.432], [9.97, 1.032, 5.816], [5.452, 10.163, 7.532], [8.366, 7.775, 5.393], [2.436, 2.826, 9.903], [2.732, 6.909, 7.089], [1.472, 9.306, 11.268], [0.962, 0.732, 5.208], [2.807, 9.171, 13.59], [4.052, 1.163, 11.124], [2.769, 8.667, 12.065], [9.45, 2.54, 5.457], [2.49, 1.681, 6.946], [6.536, 7.754, 11.884], [7.912, 9.303, 5.734], [5.794, 9.064, 11.322], [6.368, 9.264, 9.816], [9.066, 6.73, 6.448], [6.896, 6.238, 11.562], [4.341, 6.862, 6.744], [4.889, 5.607, 5.839], [6.863, 10.17, 14.012], [9.337, 5.275, 5.766], [9.74, 3.708, 8.982], [6.208, 10.158, 12.454], [0.046, 7.358, 6.778], [2.34, 5.469, 10.028], [9.358, 4.833, 10.07], [7.828, 9.237, 7.368], [9.947, 9.363, 21.045], [8.835, 8.11, 16.866], [3.952, 8.392, 16.295], [0.56, 0.613, 20.766], [7.279, 7.612, 22.136], [6.128, 2.362, 22.575], [4.688, 2.361, 21.056], [3.319, 9.354, 22.518], [6.663, 3.971, 16.831], [0.875, 5.863, 22.581], [9.926, 0.775, 16.78], [6.128, 5.866, 22.575], [9.862, 6.514, 18.772], [7.124, 9.463, 18.693], [7.28, 4.113, 22.141], [3.318, 5.857, 22.529], [6.489, 8.911, 14.95], [0.561, 4.111, 20.769], [9.945, 2.363, 21.048], [0.323, 8.009, 17.882], [3.282, 0.611, 20.57], [5.808, 4.111, 20.759], [3.319, 2.353, 22.534], [9.804, 9.426, 18.955], [9.946, 5.863, 21.044], [1.9, 2.035, 18.189], [0.876, 2.36, 22.585], [9.298, 4.125, 17.052], [4.402, 2.342, 18.871], [2.298, 5.98, 14.667], [7.503, 0.158, 16.594], [2.314, 4.076, 15.304], [7.99, 3.929, 18.464], [5.2, 3.004, 13.127], [7.811, 7.486, 18.623], [5.809, 7.609, 20.75], [4.691, 5.859, 21.055], [3.285, 7.599, 20.57], [8.567, 2.366, 22.513], [3.703, 7.601, 18.264], [5.874, 7.502, 17.624], [4.407, 0.457, 16.873], [2.028, 7.608, 22.154], [2.026, 4.108, 22.161], [8.536, 4.113, 20.556], [0.555, 8.746, 15.748], [2.337, 7.829, 15.346], [8.535, 0.617, 20.556], [7.276, 0.613, 22.139], [7.096, 2.059, 18.489], [3.091, 0.446, 18.488], [8.567, 9.363, 22.506], [10.703, 2.752, 17.141], [9.632, 2.338, 18.94], [5.833, 9.365, 16.983], [3.283, 4.1, 20.577], [0.877, 9.36, 22.582], [4.692, 9.359, 21.047], [7.213, 5.674, 18.902], [2.028, 0.609, 22.157], [2.852, 2.321, 14.179], [0.564, 7.613, 20.76], [3.18, 3.903, 18.397], [6.128, 9.363, 22.568], [8.568, 5.866, 22.508], [3.926, 3.683, 16.484], [8.538, 7.61, 20.553], [4.529, 9.392, 18.913], [4.056, 5.713, 18.852], [5.806, 0.613, 20.754], [8.463, 0.544, 18.467], [9.201, 9.761, 15.744], [0.628, 3.05, 15.187], [5.724, 2.26, 16.73], [8.491, 10.284, 13.913], [6.039, 0.971, 14.549], [1.591, 4.342, 17.208], [4.161, 1.105, 13.376], [10.619, 1.737, 12.706], [2.007, 9.257, 18.376], [7.475, 5.972, 15.144]]}, "run_times": ["melt and quench of 2 cells with the learned potential PET-MAD, 64 runs (153 atoms): 3,071 to 5,132 s each on 4 vCPUs (AMD EPYC, Intel Xeon).", "r²SCAN relaxation, 125 runs (153 atoms): 310 to 4,930 s each on 16 vCPUs (AMD EPYC, Intel Xeon).", "HSE06 single point, 4 runs (153 atoms): 398 to 984 s each on 16 vCPUs (AMD EPYC, Intel Xeon).", "r²SCAN relaxation, with no result as it passed its time limit: 21,604 s on 16 vCPUs (AMD EPYC)."]}